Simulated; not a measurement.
{"material": "amorphous Si₇₄Ba₂₆ oxide", "family": "silicate glasses and oxynitrides", "design": {"base": "Si", "second": "Ba", "second_percent": 26, "third": null, "third_percent": 0, "fourth": null, "fourth_percent": 0, "nitrogen": 0}, "nominal_atomic_percent": {"Ba": 9.49, "O": 63.5, "Si": 27.01}, "method": "One cell of this glass, which learned potentials quenched from the melt and DFT then relaxed. One cell's values scatter about the glass's. Springs kept the hot anions from pairing. So fast a quench leaves more disorder than a real glass has, and the composition may really crystallise or unmix. VASP then calculated the cells in r²SCAN+rVV10 at one k-point, without spin. A cell counts as relaxed if no force is over 0.15 eV/Å. A learned potential proposes how the ions follow a strain or a field, and directions in which it slides are pinned. That can leave one cell's modulus a fifth too high. The moduli are Voigt's averages, an upper bound. Neighbours are counted within 1.32 times the cation's usual distance to its three nearest anions, and their means are over the cations. The mean bond length averages each kind of bond's median. The formation energy is from the elements' crystals and molecules, whose runs had their own cutoff and k-meshes, with no correction. The electrons' responses are plain r²SCAN's. The spectrum is of independent electrons on a finer mesh, with the empty bands raised by HSE06's shift. Tauc's line is fitted where α is 30,000 to 200,000 per cm, and no gap is given where it ends well below the cells' lowest transitions. The index is at 633 nm, from ε∞ in a finite field, with that spectrum's dispersion.", "check_against_measurements": {"summary": "Against measurements on dense films and bulk glasses of oxides and oxynitrides, this method's mean error, and its root-mean-square error in a change, were: density 1% low and 5% (45 cases); Young's modulus 18% low and 21% (29 cases); index 1% high and 3% (34 cases); dielectric constant κ 3% low and 37% (76 cases); Tauc gap 13% low and 23% (31 cases, and 1 with no value). Over amorphous materials of all sorts, they were 1% high and 2% for 50 bond lengths, and 1% high and 13% for 53 coordination numbers. No formation energy or thermal conductivity was compared.", "properties": {"density": {"bar": "met", "least_change_taken_as_resolved": "12%"}, "Young's modulus": {"bar": "missed, with an error in a change of 21% (23% among films), against a bar of 11% and 64% for predicting no change", "least_change_taken_as_resolved": "26%"}, "refractive index": {"bar": "missed, with an error in a change of 4.1% among films, against a bar of 3.5% and 19% for predicting no change", "least_change_taken_as_resolved": "7%"}, "dielectric constant κ": {"bar": "missed, with an error in a change of 37% (45% among films), against a bar of 15% and 90% for predicting no change", "least_change_taken_as_resolved": "57%"}, "Tauc gap": {"bar": "missed, with an error in a change of 23%, against a bar of 9% and 39% for predicting no change", "least_change_taken_as_resolved": "26%"}, "mean bond length": {"bar": "missed, with an error in a change of 2.7% among films, against a bar of 2% and 22% for predicting no change", "least_change_taken_as_resolved": "4%"}, "mean coordination number": {"bar": "missed, with an error in a change of 13% (15% among films), against a bar of 10% and 69% for predicting no change", "least_change_taken_as_resolved": "17%"}}}, "atoms_in_the_cell": {"Ba": 10, "O": 64, "Si": 27}, "density_g_per_cm3": 3.246, "youngs_modulus_gpa": 50.367, "mean_coordination": 4.973, "mean_bond_length_angstrom": 2.121, "formation_energy_ev_per_atom": -3.104, "static_dielectric_constant": 7.177, "refractive_index": 1.566, "tauc_gap_ev": 6.298, "bulk_modulus_gpa": 36.972, "shear_modulus_gpa": 19.784, "electronic_dielectric_constant": 2.418, "hse06_gap_between_levels_at_gamma_ev": 5.089, "failures": [], "structure_from_the_learned_potential": {"cubic_cell_side_angstrom": 11.761, "positions_angstrom": {"Ba": [[8.616, 1.821, 4.867], [4.702, 7.2, 6.016], [8.019, 4.439, 8.085], [4.571, 0.183, 6.642], [7.354, 9.158, 8.191], [6.455, 3.251, 11.437], [1.368, 1.815, 3.658], [11.036, 8.644, 9.536], [10.789, 5.264, 3.44], [11.149, 11.69, 7.156]], "O": [[3.684, 5.942, 8.297], [8.378, 11.158, 0.385], [1.943, 7.338, 7.126], [4.414, 6.305, 3.222], [4.482, 7.785, 0.984], [8.136, 8.686, 1.263], [10.089, 4.303, 1.003], [9.306, 8.58, 4.33], [10.487, 9.751, 1.406], [8.401, 4.482, 10.651], [9.903, 6.806, 8.021], [9.019, 11.051, 5.559], [5.617, 4.132, 9.294], [9.155, 11.116, 8.601], [10.591, 4.598, 6.64], [7.033, 8.133, 5.687], [11.692, 2.285, 0.528], [1.332, 5.44, 0.113], [11.7, 9.158, 6.985], [0.732, 10.706, 9.229], [2.897, 1.995, 5.769], [5.108, 8.817, 10.38], [10.985, 10.572, 3.881], [11.571, 6.834, 5.743], [8.124, 1.181, 10.178], [6.28, 4.857, 4.787], [0.278, 2.744, 8.0], [4.414, 3.552, 3.528], [2.565, 11.058, 4.384], [5.929, 2.269, 5.432], [10.594, 2.536, 2.917], [8.633, 8.596, 10.391], [1.562, 0.327, 11.346], [0.197, 0.069, 1.752], [9.068, 1.898, 0.72], [6.777, 7.087, 11.61], [1.648, 8.55, 4.927], [1.225, 9.559, 2.542], [4.098, 4.342, 5.953], [3.636, 4.688, 1.296], [3.343, 10.734, 9.853], [1.303, 4.364, 2.583], [9.043, 6.302, 5.575], [8.458, 4.099, 3.464], [1.345, 4.113, 5.98], [4.507, 9.38, 7.832], [6.185, 6.494, 8.263], [6.237, 4.792, 2.135], [4.654, 6.197, 10.605], [10.62, 0.246, 11.126], [2.717, 8.189, 9.486], [9.389, 6.614, 0.195], [2.839, 3.414, 8.016], [11.235, 2.239, 5.574], [8.625, 1.852, 7.615], [2.224, 6.821, 2.016], [7.657, 6.67, 3.483], [8.56, 10.698, 2.96], [6.626, 0.077, 8.166], [2.171, 1.152, 8.993], [1.211, 6.06, 9.32], [10.943, 5.039, 10.416], [1.418, 3.504, 10.192], [3.59, 8.782, 3.29]], "Si": [[8.864, 10.084, 1.486], [0.788, 4.971, 10.455], [4.652, 4.822, 2.549], [11.617, 10.373, 2.396], [2.407, 6.868, 8.596], [9.412, 10.212, 4.301], [5.218, 3.594, 4.991], [8.179, 7.5, 4.814], [0.784, 8.09, 6.214], [1.914, 11.519, 9.843], [7.254, 5.093, 3.458], [9.052, 0.657, 11.389], [10.34, 2.729, 1.38], [2.256, 9.616, 3.844], [0.155, 0.709, 0.243], [3.66, 7.492, 2.335], [5.245, 7.504, 11.343], [5.117, 5.641, 9.103], [2.804, 3.444, 6.395], [10.318, 6.25, 6.62], [2.064, 5.25, 1.532], [8.111, 0.598, 8.515], [8.245, 7.772, 11.672], [9.646, 5.103, 11.402], [11.709, 3.405, 6.528], [1.681, 2.674, 8.839], [3.933, 9.307, 9.317]]}}, "structure_relaxed_by_dft": {"cubic_cell_side_angstrom": 11.731, "positions_angstrom": {"Ba": [[8.581, 1.783, 4.847], [4.613, 7.222, 5.974], [7.958, 4.363, 8.022], [4.555, 0.28, 6.776], [7.352, 9.053, 8.123], [6.372, 3.2, 11.386], [1.366, 1.818, 3.642], [10.946, 8.862, 9.471], [10.734, 5.184, 3.472], [11.14, 11.728, 7.018]], "O": [[3.66, 5.985, 8.261], [8.323, 11.084, 0.398], [1.865, 7.369, 7.176], [4.404, 6.301, 3.209], [4.497, 7.767, 0.969], [8.092, 8.591, 1.271], [10.034, 4.253, 0.985], [9.304, 8.523, 4.354], [10.424, 9.701, 1.433], [8.338, 4.413, 10.596], [9.838, 6.965, 8.007], [8.925, 10.991, 5.573], [5.553, 4.084, 9.22], [9.233, 11.014, 8.572], [10.59, 4.662, 6.836], [6.975, 8.056, 5.605], [11.654, 2.241, 0.49], [1.21, 5.413, 0.189], [11.642, 9.22, 6.878], [0.836, 10.818, 9.039], [2.861, 2.061, 5.761], [5.136, 8.769, 10.336], [10.904, 10.583, 3.888], [11.512, 6.844, 5.736], [8.145, 1.111, 10.116], [6.278, 4.877, 4.742], [0.368, 2.702, 7.985], [4.436, 3.537, 3.51], [2.459, 11.048, 4.352], [5.919, 2.322, 5.509], [10.568, 2.469, 2.887], [8.583, 8.602, 10.376], [1.571, 0.284, 11.3], [0.222, 0.029, 1.746], [9.041, 1.842, 0.696], [6.768, 6.999, 11.546], [1.714, 8.487, 4.939], [1.155, 9.457, 2.57], [4.084, 4.41, 5.905], [3.592, 4.681, 1.293], [3.416, 10.735, 9.838], [1.307, 4.368, 2.654], [9.002, 6.236, 5.601], [8.406, 3.999, 3.419], [1.34, 4.219, 6.033], [4.502, 9.35, 7.797], [6.178, 6.453, 8.231], [6.215, 4.791, 2.089], [4.623, 6.149, 10.568], [10.6, 0.15, 11.115], [2.716, 8.207, 9.507], [9.368, 6.557, 0.133], [2.891, 3.486, 7.999], [11.168, 2.399, 5.545], [8.7, 1.774, 7.57], [2.22, 6.83, 2.0], [7.744, 6.599, 3.423], [8.472, 10.608, 2.976], [6.687, 0.01, 8.118], [2.379, 1.238, 9.046], [1.207, 6.071, 9.369], [10.89, 4.927, 10.344], [1.478, 3.526, 10.196], [3.58, 8.802, 3.247]], "Si": [[8.795, 10.001, 1.501], [0.761, 4.956, 10.462], [4.633, 4.818, 2.527], [11.555, 10.33, 2.417], [2.377, 6.889, 8.62], [9.346, 10.157, 4.317], [5.214, 3.627, 4.985], [8.165, 7.428, 4.788], [0.764, 8.097, 6.194], [2.002, 11.546, 9.784], [7.248, 5.05, 3.402], [9.029, 0.587, 11.355], [10.303, 2.683, 1.353], [2.226, 9.581, 3.832], [0.165, 0.662, 0.237], [3.662, 7.492, 2.314], [5.245, 7.451, 11.297], [5.083, 5.611, 9.054], [2.795, 3.519, 6.381], [10.272, 6.293, 6.661], [2.028, 5.251, 1.564], [8.176, 0.523, 8.474], [8.221, 7.713, 11.623], [9.595, 5.035, 11.334], [11.691, 3.478, 6.579], [1.769, 2.715, 8.84], [3.956, 9.286, 9.296]]}}, "run_times": ["melt and quench on the learned potential PET-MAD-S 1.6 (with VASP's single points, to correct its pressure), 6 runs (99 to 101 atoms): 4,424 to 7,180 s each on 4 vCPUs (AMD EPYC, Intel Xeon).", "r²SCAN+rVV10 relaxation in VASP, 6 runs (99 to 101 atoms): 384 to 1,284 s each on 16 vCPUs (AMD EPYC, Intel Xeon).", "r²SCAN response to a field in VASP, 4 runs (99 to 101 atoms): 1,117 to 2,706 s each on 16 vCPUs (AMD EPYC, Intel Xeon).", "r²SCAN response to a field in VASP (again, by damped steps, as the Born charges had missed their sum rule) (99 atoms): 3,564 s on 16 vCPUs (AMD EPYC).", "r²SCAN+rVV10 force constants in VASP, 4 runs (99 to 101 atoms): 369 to 794 s each on 16 vCPUs (AMD EPYC, Intel Xeon).", "r²SCAN+rVV10 elastic constants in VASP, 6 runs (99 to 101 atoms): 745 to 1,370 s each on 16 vCPUs (AMD EPYC, Intel Xeon).", "HSE06 levels in VASP, 4 runs (99 to 101 atoms): 163 to 357 s each on 16 vCPUs (AMD EPYC, Intel Xeon).", "r²SCAN optical spectrum in VASP, 4 runs (99 to 101 atoms): 549 to 957 s each on 16 vCPUs (AMD EPYC, Intel Xeon)."]}